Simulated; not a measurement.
{"formula": "YB2", "space_group": "P6/mmm", "property": "relaxed structure and ground state", "method": {"name": "LAK", "program": "VASP 6.6.1", "in_general": "The crystal is relaxed with density functional theory in VASP, a plane-wave PAW code, using LAK, a meta-GGA functional, with spin. DFT starts from a learned potential's guess (PET-MAD or PET-OMat) where that lies near the starting structure, and from the starting structure too where the guess goes far. A few collinear magnetic orders are tried wherever a moment survives, and the relaxation keeps the starting symmetry unless such an order lowers it. All this is at 0 K, for perfectly ordered crystals, without zero-point energy, spin–orbit coupling, a Hubbard U or long-range dispersion forces. VASP gives the energies, forces and stresses, and our own optimiser moves the atoms and the cell, with the stress corrected for the finite cutoff."}, "structure": {"cell": {"a": 3.313, "c": 3.885}, "sites": [["Y", "1a", 0, 0, 0], ["B", "2d", "1/3", "2/3", 0.5]], "relaxed_in": "LAK", "starting_structure": "a measured one from the Crystallography Open Database", "before_relaxation": {"space_group": "P6/mmm", "cell": {"a": 3.304, "c": 3.846}, "sites": [["Y", "1a", 0, 0, 0], ["B", "2d", "1/3", "2/3", 0.5]]}}, "values": {"volume_Å3_per_atom": 12.31, "density_g_per_cm3": 4.97, "formation_energy_eV_per_atom": -0.557, "band_gap_eV": 0.0, "magnetic_order": "none"}, "measured": ["Measured at an unlisted temperature: a = 3.304 Å and c = 3.846 Å (High Temperatures-High Pressures 22, 453, 1990; COD 1510853). The relaxed volume is 1.6% larger."], "notes_on_the_results": {"notes": ["Relaxed YB₂: space group P6/mmm, 3 atoms in the primitive cell, 12.31 Å³ per atom, 4.97 g/cm³", "Neighbours: Y has 12 B at 2.73 Å and 6 Y at 3.31 Å. B has 3 B at 1.91 Å and 6 Y at 2.73 Å.", "Formation energy: −0.557 eV per atom, from hcp Y (space group P6_3/mmc, ferromagnetic in LAK, unlike the real metal) and α-rhombohedral B (space group R-3m).", "Magnetism: no moments. No lower state came from starting with parallel spins.", "Band gap (LAK): none, so it is a metal. The density of states at the Fermi level, averaged over about 0.1 eV, is 0.27 per eV per atom."]}, "run_times": {"this_calculation": ["VASP, LAK single point, 3 runs (3 atoms, light settings): from 31 s (180 k-points, spin-polarised) to 43 s (800 k-points, spin-polarised) on 4 vCPUs, summing to 1.8 min.", "The learned potential PET-OMat, finite-difference Hessian to precondition DFT's relaxation, 2 runs (3 atoms): 9 to 10 s each on 4 vCPUs (Intel Xeon).", "VASP, LAK relaxation, 2 runs (3 atoms): 95 s (648 k-points, 3 steps) and 2.8 min (3,584 k-points, 4 steps) on 4 vCPUs.", "VASP, LAK single point with band energies (3 atoms, 1,440 k-points, bands at 248 k-points): 95 s on 4 vCPUs (AMD EPYC).", "Together these used 32 vCPU-minutes."]}}